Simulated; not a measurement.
{"formula": "Ti3NbGa2C2", "space_group": "P3m1", "property": "orbital make-up of the electronic states", "method": {"name": "r²SCAN, with Löwdin's projections of the states", "program": "our DFT code", "known_error": "In our tests on 61 crystals, our DFT code and VASP agreed within 0.05 eV on a centre and 1 point on a share nine times in ten, but another choice of orbitals often changes a share by 10 to 60% of itself, and typically moves a centre by 0.1 eV, or by 0.3 for an early metal's d and 0.7 for a metal's p."}, "notes": ["Our DFT code projects the states on free atoms' orbitals, made orthogonal by Löwdin's method, and our own script averages over energy, so counts and shares are approximate.", "A shell's centre is the mean energy of the middle 80% of its filled states, over all its element's atoms, and its marks are the means around their 10% and 90% points. Its count includes its share of the bonds, so a formally empty shell has one too.", "Energies are from the Fermi level, and states are counted down to −17 eV. A shell may have gaps between its marks, so its centre is a mean and needn't be a level. Weight in a distant band can pull a mark far out, and the centre too.", "Densities of states are of both spins, and are converged to about 5%, except beside narrow peaks and in dips. Those at the Fermi level are averaged over about 0.1 eV, so beside a steep edge they take in its tail.", "The rest of the states lies in shells that aren't named, such as most elements' outer s, or in no orbital, as between the atoms. Most metals' empty p shells aren't projected on, so their neighbours' counts and shares take in part of that weight."], "structure": {"cell": {"a": 3.074, "c": 13.475}, "sites": [["Ti", "1a", 0, 0, 0], ["Ti", "1a", 0, 0, 0.3252], ["Ti", "1b", "1/3", "2/3", 0.4952], ["Nb", "1b", "1/3", "2/3", 0.8217], ["Ga", "1a", 0, 0, 0.6564], ["Ga", "1b", "1/3", "2/3", 0.1632], ["C", "1c", "2/3", "1/3", 0.4101], ["C", "1c", "2/3", "1/3", 0.917]], "relaxed_in": "r²SCAN", "starting_structure": "a calculated one from the Open Quantum Materials Database"}, "values": {"filled_shells": {"Ti 3d": {"electrons_per_atom": 2.8, "centre_eV": -2.31, "lower_mark_eV": -6.4, "upper_mark_eV": -0.4}, "Nb 4d": {"electrons_per_atom": 4.1, "centre_eV": -2.87, "lower_mark_eV": null, "upper_mark_eV": -0.6}, "Ga 4s": {"electrons_per_atom": 1.2, "centre_eV": -5.91, "lower_mark_eV": -8.6, "upper_mark_eV": -2.6}, "Ga 4p": {"electrons_per_atom": 2.3, "centre_eV": -2.54, "lower_mark_eV": null, "upper_mark_eV": -0.8}, "C 2p": {"electrons_per_atom": 3.3, "centre_eV": -3.66, "lower_mark_eV": -5.1, "upper_mark_eV": -2.3}}, "states_at_the_fermi_level_per_eV_per_atom": 0.35, "mean_states_per_eV_per_atom_in_ranges_from_the_fermi_level": {"−1.5 to 0 eV": 0.56, "−0.3 to 0 eV": 0.44, "0 to 0.3 eV": 0.25, "0 to 1.5 eV": 0.43}, "shares_at_the_fermi_level_percent": {"Ti 3d": 61, "Nb 4d": 24, "Ga 4p": 9, "C 2p": 2, "Ga 4s": 1, "the rest": 4}, "states_at_the_fermi_level_per_eV_per_atom_of_its_element": {"Ti 3d": 0.57, "Nb 4d": 0.67, "Ga 4s": 0.017, "Ga 4p": 0.12, "C 2p": 0.027}}, "ground_state": {"method": "r²SCAN", "program": "our DFT code", "energy_above_hull_meV_per_atom": 1, "magnetic_order": "none"}, "notes_on_the_results": {"notes": ["Part of Nb 4d lies far down, among the s bands, which pull its lower mark down to −7.4 eV, so that isn't given as a value.", "Part of Ga 4p lies far down, among the s bands, which pull its lower mark down to −7.0 eV, so that isn't given as a value.", "Within 1.5 eV of the Fermi level the density of states, per eV and atom and averaged over about 0.1 eV, is highest (0.92) at −1.20 eV. It stays above half of that from −2.08 to −0.83 eV, which reaches beyond those 1.5 eV. Within 1.5 eV of the Fermi level it is lowest (0.23) at +0.25 eV."]}, "run_times": {"this_property": ["Our DFT code, r²SCAN single point with density of states (8 atoms, 507 k-points, 3,125-point k-mesh for the density of states): 20 s on 16 vCPUs (AMD EPYC)."]}}